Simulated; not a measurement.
{"formula": "CaLaGaO4", "space_group": "Pnma", "property": "infrared spectrum", "method": {"name": "r²SCAN, from the harmonic vibrations at Γ and the Born charges", "program": "dft", "known_error": "In our tests of r²SCAN on 200 measured infrared and Raman lines of 41 crystals, half of the frequencies were within 1.6% and nine in ten within 7%, soft ones worst, but no intensity was compared with a measurement."}, "notes": ["By symmetry, the optical modes are 11Ag + 7B1g + 11B2g + 7B3g, seen in Raman spectra alone; 13B1u + 9B2u + 13B3u, seen in infrared spectra alone; and 10Au, seen in neither.", "Only a few kinds of bond are examined in naming a mode's motion, so it may also stretch others.", "The lines are at their harmonic, transverse frequencies. Stability away from Γ wasn't calculated. Intensities are areas, averaged over directions and for a mole of the formula as it's written. A relative one has the largest as 100, and is null where symmetry forbids the line. Brackets give the direction of the field that is absorbed. Only the main shares of the kinetic energy are given.", "The remaining notes are on the crystal's structure and ground state.", "A measured crystal that otherwise matches it is reported with a distortion to a lower symmetry, which the calculated one lacks.", "The gap in r²SCAN is typically 20 to 30% too narrow, by our tests."], "caution": "The crystal's structure or ground state is in some doubt; see the notes after the results.", "values": {"infrared_active_lines": 35, "strongest_line_cm-1": 315, "its_intensity_km_per_mol": 886, "total_intensity_km_per_mol": 4966, "highest_polar_longitudinal_frequency_cm-1": 709, "lines": [{"frequency_cm-1": 69, "symmetry": "B3g", "relative_intensity": null, "raman_active": true, "kinetic_energy": "La 80%"}, {"frequency_cm-1": 73, "symmetry": "Au", "relative_intensity": null, "raman_active": false, "kinetic_energy": "Ga 31%, Ca 26%, La 23%"}, {"frequency_cm-1": 82, "symmetry": "Ag", "relative_intensity": null, "raman_active": true, "kinetic_energy": "La 86%"}, {"frequency_cm-1": 99, "symmetry": "B3u (∥ a)", "relative_intensity": 0, "raman_active": false, "kinetic_energy": "Ga 37%, Ca 30%, O 25%", "motion": "shifts GaO₄ groups"}, {"frequency_cm-1": 107, "symmetry": "Ag", "relative_intensity": null, "raman_active": true, "kinetic_energy": "La 63%, Ga 28%"}, {"frequency_cm-1": 108, "symmetry": "B2g", "relative_intensity": null, "raman_active": true, "kinetic_energy": "La 72%, Ga 21%"}, {"frequency_cm-1": 115, "symmetry": "B1g", "relative_intensity": null, "raman_active": true, "kinetic_energy": "La 54%, Ga 38%"}, {"frequency_cm-1": 121, "symmetry": "B3u (∥ a)", "relative_intensity": 0, "raman_active": false, "kinetic_energy": "La 84%"}, {"frequency_cm-1": 121, "symmetry": "B1u (∥ c)", "relative_intensity": 0, "raman_active": false, "kinetic_energy": "La 88%"}, {"frequency_cm-1": 123, "symmetry": "B2u (∥ b)", "relative_intensity": 8, "raman_active": false, "kinetic_energy": "La 44%, Ca 34%, O 18%"}, {"frequency_cm-1": 125, "symmetry": "B1u (∥ c)", "relative_intensity": 5, "raman_active": false, "kinetic_energy": "La 39%, Ga 35%"}, {"frequency_cm-1": 125, "symmetry": "Au", "relative_intensity": null, "raman_active": false, "kinetic_energy": "La 30%, Ca 30%, O 24%"}, {"frequency_cm-1": 139, "symmetry": "B2g", "relative_intensity": null, "raman_active": true, "kinetic_energy": "La 64%, Ga 18%, O 18%"}, {"frequency_cm-1": 144, "symmetry": "Au", "relative_intensity": null, "raman_active": false, "kinetic_energy": "Ca 52%, La 19%, O 17%"}, {"frequency_cm-1": 151, "symmetry": "B2u (∥ b)", "relative_intensity": 4, "raman_active": false, "kinetic_energy": "Ca 46%, Ga 30%, O 15%"}, {"frequency_cm-1": 170, "symmetry": "B1u (∥ c)", "relative_intensity": 3, "raman_active": false, "kinetic_energy": "Ga 52%, O 21%, La 16%", "motion": "shifts GaO₄ groups"}, {"frequency_cm-1": 173, "symmetry": "B3g", "relative_intensity": null, "raman_active": true, "kinetic_energy": "Ga 64%, O 18%, La 18%", "motion": "shifts GaO₄ groups"}, {"frequency_cm-1": 178, "symmetry": "Ag", "relative_intensity": null, "raman_active": true, "kinetic_energy": "Ga 46%, La 36%, O 19%"}, {"frequency_cm-1": 184, "symmetry": "B1g", "relative_intensity": null, "raman_active": true, "kinetic_energy": "La 40%, Ga 38%, O 21%"}, {"frequency_cm-1": 186, "symmetry": "B2g", "relative_intensity": null, "raman_active": true, "kinetic_energy": "Ga 55%, La 30%"}, {"frequency_cm-1": 188, "symmetry": "B3u (∥ a)", "relative_intensity": 26, "raman_active": false, "kinetic_energy": "Ga 41%, La 24%, Ca 20%"}, {"frequency_cm-1": 188, "symmetry": "Ag", "relative_intensity": null, "raman_active": true, "kinetic_energy": "Ga 57%, O 31%", "motion": "shifts GaO₄ groups"}, {"frequency_cm-1": 194, "symmetry": "B2u (∥ b)", "relative_intensity": 0, "raman_active": false, "kinetic_energy": "Ca 92%"}, {"frequency_cm-1": 198, "symmetry": "B1u (∥ c)", "relative_intensity": 0, "raman_active": false, "kinetic_energy": "Ca 76%"}, {"frequency_cm-1": 198, "symmetry": "Au", "relative_intensity": null, "raman_active": false, "kinetic_energy": "Ca 77%"}, {"frequency_cm-1": 208, "symmetry": "B2g", "relative_intensity": null, "raman_active": true, "kinetic_energy": "Ga 55%, La 24%, O 20%", "motion": "shifts GaO₄ groups"}, {"frequency_cm-1": 218, "symmetry": "B3u (∥ a)", "relative_intensity": 17, "raman_active": false, "kinetic_energy": "Ca 50%, La 27%, O 22%"}, {"frequency_cm-1": 229, "symmetry": "B3g", "relative_intensity": null, "raman_active": true, "kinetic_energy": "O 97%", "motion": "turns GaO₄ groups"}, {"frequency_cm-1": 243, "symmetry": "B2u (∥ b)", "relative_intensity": 8, "raman_active": false, "kinetic_energy": "O 62%, Ca 36%", "motion": "turns GaO₄ groups"}, {"frequency_cm-1": 252, "symmetry": "B1g", "relative_intensity": null, "raman_active": true, "kinetic_energy": "O 99%", "motion": "turns GaO₄ groups"}, {"frequency_cm-1": 261, "symmetry": "Au", "relative_intensity": null, "raman_active": false, "kinetic_energy": "O 60%, Ca 38%"}, {"frequency_cm-1": 265, "symmetry": "B2u (∥ b)", "relative_intensity": 0, "raman_active": false, "kinetic_energy": "Ca 47%, O 33%, Ga 21%"}, {"frequency_cm-1": 269, "symmetry": "Ag", "relative_intensity": null, "raman_active": true, "kinetic_energy": "O 99%", "motion": "stretches La–O"}, {"frequency_cm-1": 270, "symmetry": "B1u (∥ c)", "relative_intensity": 23, "raman_active": false, "kinetic_energy": "Ca 64%, O 28%"}, {"frequency_cm-1": 272, "symmetry": "Au", "relative_intensity": null, "raman_active": false, "kinetic_energy": "Ca 49%, O 25%, Ga 19%"}, {"frequency_cm-1": 276, "symmetry": "B2g", "relative_intensity": null, "raman_active": true, "kinetic_energy": "O 100%", "motion": "turns GaO₄ groups"}, {"frequency_cm-1": 280, "symmetry": "B3u (∥ a)", "relative_intensity": 0, "raman_active": false, "kinetic_energy": "Ca 70%"}, {"frequency_cm-1": 283, "symmetry": "B3g", "relative_intensity": null, "raman_active": true, "kinetic_energy": "O 100%", "motion": "turns GaO₄ groups"}, {"frequency_cm-1": 286, "symmetry": "B1u (∥ c)", "relative_intensity": 14, "raman_active": false, "kinetic_energy": "O 81%", "motion": "turns GaO₄ groups"}, {"frequency_cm-1": 297, "symmetry": "B1g", "relative_intensity": null, "raman_active": true, "kinetic_energy": "O 98%"}, {"frequency_cm-1": 303, "symmetry": "B2u (∥ b)", "relative_intensity": 14, "raman_active": false, "kinetic_energy": "O 95%", "motion": "turns GaO₄ groups"}, {"frequency_cm-1": 307, "symmetry": "B3u (∥ a)", "relative_intensity": 39, "raman_active": false, "kinetic_energy": "O 86%"}, {"frequency_cm-1": 314, "symmetry": "Au", "relative_intensity": null, "raman_active": false, "kinetic_energy": "O 85%", "motion": "turns GaO₄ groups"}, {"frequency_cm-1": 315, "symmetry": "B2u (∥ b)", "relative_intensity": 100, "raman_active": false, "kinetic_energy": "O 74%, Ca 20%", "motion": "bends GaO₄ groups"}, {"frequency_cm-1": 317, "symmetry": "B3u (∥ a)", "relative_intensity": 43, "raman_active": false, "kinetic_energy": "O 59%, Ca 30%", "motion": "bends GaO₄ groups"}, {"frequency_cm-1": 324, "symmetry": "B3g", "relative_intensity": null, "raman_active": true, "kinetic_energy": "O 98%", "motion": "bends GaO₄ groups"}, {"frequency_cm-1": 325, "symmetry": "Au", "relative_intensity": null, "raman_active": false, "kinetic_energy": "O 85%", "motion": "bends GaO₄ groups"}, {"frequency_cm-1": 326, "symmetry": "B1u (∥ c)", "relative_intensity": 25, "raman_active": false, "kinetic_energy": "Ca 58%, O 32%", "motion": "stretches La–O"}, {"frequency_cm-1": 331, "symmetry": "B1g", "relative_intensity": null, "raman_active": true, "kinetic_energy": "O 98%", "motion": "stretches La–O"}, {"frequency_cm-1": 331, "symmetry": "B3u (∥ a)", "relative_intensity": 7, "raman_active": false, "kinetic_energy": "Ca 72%, O 16%"}, {"frequency_cm-1": 332, "symmetry": "Ag", "relative_intensity": null, "raman_active": true, "kinetic_energy": "O 92%", "motion": "bends GaO₄ groups"}, {"frequency_cm-1": 347, "symmetry": "Au", "relative_intensity": null, "raman_active": false, "kinetic_energy": "O 87%", "motion": "bends GaO₄ groups"}, {"frequency_cm-1": 349, "symmetry": "B2u (∥ b)", "relative_intensity": 4, "raman_active": false, "kinetic_energy": "O 88%", "motion": "bends GaO₄ groups"}, {"frequency_cm-1": 351, "symmetry": "B2g", "relative_intensity": null, "raman_active": true, "kinetic_energy": "O 98%", "motion": "bends GaO₄ groups"}, {"frequency_cm-1": 354, "symmetry": "B1u (∥ c)", "relative_intensity": 13, "raman_active": false, "kinetic_energy": "O 58%, Ca 28%", "motion": "bends GaO₄ groups"}, {"frequency_cm-1": 368, "symmetry": "Ag", "relative_intensity": null, "raman_active": true, "kinetic_energy": "O 86%", "motion": "bends GaO₄ groups"}, {"frequency_cm-1": 374, "symmetry": "B1u (∥ c)", "relative_intensity": 27, "raman_active": false, "kinetic_energy": "O 78%", "motion": "bends GaO₄ groups"}, {"frequency_cm-1": 388, "symmetry": "B3u (∥ a)", "relative_intensity": 1, "raman_active": false, "kinetic_energy": "O 78%, Ga 19%", "motion": "bends GaO₄ groups"}, {"frequency_cm-1": 404, "symmetry": "B1u (∥ c)", "relative_intensity": 26, "raman_active": false, "kinetic_energy": "O 86%", "motion": "bends GaO₄ groups"}, {"frequency_cm-1": 428, "symmetry": "B3g", "relative_intensity": null, "raman_active": true, "kinetic_energy": "O 90%", "motion": "bends GaO₄ groups"}, {"frequency_cm-1": 432, "symmetry": "B3u (∥ a)", "relative_intensity": 13, "raman_active": false, "kinetic_energy": "O 88%", "motion": "stretches La–O"}, {"frequency_cm-1": 433, "symmetry": "B1g", "relative_intensity": null, "raman_active": true, "kinetic_energy": "O 90%", "motion": "bends GaO₄ groups"}, {"frequency_cm-1": 437, "symmetry": "Ag", "relative_intensity": null, "raman_active": true, "kinetic_energy": "O 85%", "motion": "bends GaO₄ groups"}, {"frequency_cm-1": 451, "symmetry": "B2g", "relative_intensity": null, "raman_active": true, "kinetic_energy": "O 81%, Ga 16%", "motion": "bends GaO₄ groups"}, {"frequency_cm-1": 475, "symmetry": "B2g", "relative_intensity": null, "raman_active": true, "kinetic_energy": "O 88%", "motion": "bends GaO₄ groups"}, {"frequency_cm-1": 514, "symmetry": "B1g", "relative_intensity": null, "raman_active": true, "kinetic_energy": "O 86%", "motion": "stretches Ga–O antisymmetrically"}, {"frequency_cm-1": 515, "symmetry": "B2u (∥ b)", "relative_intensity": 57, "raman_active": false, "kinetic_energy": "O 88%", "motion": "stretches Ga–O antisymmetrically"}, {"frequency_cm-1": 515, "symmetry": "Au", "relative_intensity": null, "raman_active": false, "kinetic_energy": "O 86%", "motion": "stretches Ga–O antisymmetrically"}, {"frequency_cm-1": 516, "symmetry": "B3g", "relative_intensity": null, "raman_active": true, "kinetic_energy": "O 89%", "motion": "stretches Ga–O antisymmetrically"}, {"frequency_cm-1": 519, "symmetry": "Ag", "relative_intensity": null, "raman_active": true, "kinetic_energy": "O 87%", "motion": "stretches Ga–O antisymmetrically"}, {"frequency_cm-1": 519, "symmetry": "B2g", "relative_intensity": null, "raman_active": true, "kinetic_energy": "O 87%", "motion": "stretches Ga–O antisymmetrically"}, {"frequency_cm-1": 573, "symmetry": "B3u (∥ a)", "relative_intensity": 41, "raman_active": false, "kinetic_energy": "O 89%", "motion": "stretches Ga–O antisymmetrically"}, {"frequency_cm-1": 611, "symmetry": "B1u (∥ c)", "relative_intensity": 9, "raman_active": false, "kinetic_energy": "O 89%", "motion": "stretches Ga–O"}, {"frequency_cm-1": 631, "symmetry": "Ag", "relative_intensity": null, "raman_active": true, "kinetic_energy": "O 92%", "motion": "stretches Ga–O"}, {"frequency_cm-1": 632, "symmetry": "B3u (∥ a)", "relative_intensity": 1, "raman_active": false, "kinetic_energy": "O 91%", "motion": "stretches Ga–O"}, {"frequency_cm-1": 646, "symmetry": "B1u (∥ c)", "relative_intensity": 0, "raman_active": false, "kinetic_energy": "O 84%", "motion": "stretches Ga–O antisymmetrically"}, {"frequency_cm-1": 652, "symmetry": "B1u (∥ c)", "relative_intensity": 32, "raman_active": false, "kinetic_energy": "O 93%", "motion": "stretches Ga–O"}, {"frequency_cm-1": 653, "symmetry": "B3u (∥ a)", "relative_intensity": 0, "raman_active": false, "kinetic_energy": "O 93%", "motion": "stretches Ga–O"}, {"frequency_cm-1": 659, "symmetry": "B2g", "relative_intensity": null, "raman_active": true, "kinetic_energy": "O 99%", "motion": "stretches Ga–O symmetrically"}, {"frequency_cm-1": 660, "symmetry": "Ag", "relative_intensity": null, "raman_active": true, "kinetic_energy": "O 94%", "motion": "stretches Ga–O"}, {"frequency_cm-1": 666, "symmetry": "B2g", "relative_intensity": null, "raman_active": true, "kinetic_energy": "O 88%", "motion": "stretches Ga–O antisymmetrically"}]}, "structure": {"cell": {"a": 11.805, "b": 6.864, "c": 5.343}, "sites": [["Ca", "4a", 0, 0, 0], ["La", "4c", 0.2201, 0.25, 0.4874], ["Ga", "4c", 0.4107, 0.25, 0.9315], ["O", "4c", 0.0521, 0.25, 0.7263], ["O", "4c", 0.4098, 0.25, 0.271], ["O", "8d", 0.1611, 0.54, 0.2704]], "relaxed_in": "r²SCAN", "starting_structure": "a measured one from the Crystallography Open Database"}, "ground_state": {"method": "r²SCAN", "program": "dft", "energy_above_hull_meV_per_atom": 0, "magnetic_order": "none"}, "notes_on_the_results": {"notes": ["The Born charges, as means over directions and each element's atoms, are 2.35 for Ca, 4.05 for La, 2.61 for Ga and −2.25 for O. A line's dipole needn't follow from the mean Born charges, since their principal values run from 1.92 to 2.75 for Ca and from −3.08 to −1.70 for O.", "The remaining notes are on the crystal's structure and ground state.", "The crystal's relaxation began in space group Pna2_1 with 28 atoms in the primitive cell, and ended within 0.03 Å of the higher symmetry of space group Pnma.", "Learned potentials relaxed some other structures of this formula and put them higher, and DFT didn't calculate them, so one may still be lower."]}, "run_times": {"this_property": ["r²SCAN DFPT Γ-point phonons, permittivity and Born charges with their ground state (28 atoms, 24 k-points, further k-points of its own for the field's response): 2.5 min on 16 vCPUs (AMD EPYC)."]}}